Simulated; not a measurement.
{"formula": "C17H13FO2", "space_group": "P-1", "property": "spin–orbit splittings at the band edges", "method": {"name": "r²SCAN with spin–orbit coupling", "program": "dft", "known_error": "In our tests on 11 semiconductors with no atom heavier than tellurium, r²SCAN's split-off energies were typically 5% under the measured ones (in Carrier and Wei, arXiv:cond-mat/0403409), while its gaps are usually too narrow, and its spin splittings have had only one test against measurement (Sakano et al., arXiv:1205.3005)."}, "notes": ["The bands, and so the gap, were made self-consistent with spin–orbit coupling, with no atom moved.", "The crystal has an inversion, which with time reversal keeps every level twofold, so no band's spins are split.", "Coordinates of k are in the reciprocal axes of the conventional cell.", "The remaining notes are on the crystal's structure and ground state.", "In a crystal of molecules, the gap in r²SCAN+rVV10 was typically 35 to 45% narrower than by G₀W₀ in our tests."], "values": {"r²SCAN_gap_without_the_coupling_eV": 2.71, "r²SCAN_gap_with_the_coupling_eV": 2.71, "valence_top_at": "Γ", "conduction_bottom_at": "zone-boundary point k = (0, 0.5, 0.5)", "valence_spin_splitting_meV": 0, "valence_spin_splitting_coefficient_α_eV_Å": 0, "conduction_spin_splitting_meV": 0, "conduction_spin_splitting_coefficient_α_eV_Å": 0}, "structure": {"cell": {"a": 6.564, "b": 7.825, "c": 12.097, "alpha": 84.03, "beta": 80.85, "gamma": 81.72}, "sites": [["C", "2i", 0.0132, 0.4885, 0.2787], ["C", "2i", 0.0428, 0.7501, 0.8361], ["C", "2i", 0.0805, 0.7153, 0.3888], ["C", "2i", 0.0865, 0.3753, 0.1913], ["C", "2i", 0.0889, 0.747, 0.9454], ["C", "2i", 0.1149, 0.8776, 0.7555], ["C", "2i", 0.1189, 0.2799, 0.5528], ["C", "2i", 0.149, 0.604, 0.3019], ["C", "2i", 0.1885, 0.5039, 0.6591], ["C", "2i", 0.2065, 0.8654, 0.9739], ["C", "2i", 0.2298, -0.0012, 0.783], ["C", "2i", 0.254, 0.3895, 0.5776], ["C", "2i", 0.2742, 0.9889, 0.8916], ["C", "2i", 0.2818, 0.3832, 0.1301], ["C", "2i", 0.3479, 0.6072, 0.2373], ["C", "2i", 0.3638, 0.1707, 0.4002], ["C", "2i", 0.412, 0.4993, 0.1526], ["H", "2i", 0.0327, 0.6501, 1.0093], ["H", "2i", 0.0762, 0.8836, 0.6712], ["H", "2i", 0.1444, 0.8999, 0.4643], ["H", "2i", 0.2421, 0.8637, 0.0584], ["H", "2i", 0.2817, 0.1014, 0.7224], ["H", "2i", 0.2956, 0.586, 0.6779], ["H", "2i", 0.3365, 0.2957, 0.0647], ["H", "2i", 0.3679, 0.3018, 0.36], ["H", "2i", 0.3668, 0.0805, 0.3375], ["H", "2i", 0.4121, 0.3818, 0.5341], ["H", "2i", 0.4477, 0.6962, 0.2552], ["H", "2i", 0.4352, 0.4986, 0.8967], ["H", "2i", 0.4969, 0.1337, 0.4457], ["O", "2i", 0.1721, 0.1598, 0.4747], ["O", "2i", 0.2157, 0.8182, 0.4115], ["F", "2i", 0.3846, 0.1081, 0.918]], "relaxed_in": "r²SCAN+rVV10", "starting_structure": "a measured one from the Crystallography Open Database"}, "ground_state": {"method": "r²SCAN+rVV10", "program": "dft", "energy_above_hull_meV_per_atom": 211, "magnetic_order": "none"}, "notes_on_the_results": {"notes": ["Without the coupling, neither edge is a threefold level that lies clear of the other bands, so no split-off energy is given."]}, "run_times": {"this_property": ["r²SCAN single point, 2 runs (66 atoms): 16 s (18 k-points) and 36 s (72 k-points) on 16 vCPUs (Intel Xeon).", "r²SCAN single point with band energies, 3 runs (66 atoms, 18 k-points): from 29 s (bands at 53 k-points) to 40 s (bands at 104 k-points) on 16 vCPUs (Intel Xeon), summing to 1.7 min.", "r²SCAN+SOC single point with band energies (66 atoms, 18 k-points, with a search for the band edges over many further k-points): 34 s on 16 vCPUs (Intel Xeon).", "Together these used 50 vCPU-minutes."]}}